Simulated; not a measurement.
{"material": "amorphous Sb₃₃Ge₃₁S₃₆", "nominal_atomic_percent": {"Ge": 31.0, "S": 36.0, "Sb": 33.0}, "how_its_cells_were_made": "A learned potential (a NEP) cooled 6 melts of about 100 atoms (starting temperature 1200 K) at 0.7 K/ps, under 0.3 GPa, and another, PET-MAD, annealed them. VASP, in r²SCAN+rVV10 without spin, then relaxed each glass's atoms and volume at 0 K. The melts were cooled under a load, which was chosen to bring six trial glasses near their measured densities. So fast a quench leaves more disorder than a real glass has, and the composition may really crystallise or unmix.", "cell": "Number 5 of 6. One cell's values scatter about the glass's.", "atoms_in_the_cell": {"Ge": 30, "S": 35, "Sb": 32}, "structure": {"method": "A learned potential's quench, last relaxed in r²SCAN+rVV10 by our DFT code.", "cubic_cell_side_angstrom": 13.704, "positions_angstrom": {"Ge": [[11.24, 12.38, 1.08], [8.46, 8.34, 8.13], [4.33, 2.16, 3.73], [10.56, 8.59, 4.81], [5.83, 3.05, 5.56], [13.66, 11.39, 6.53], [3.56, 0.86, 11.41], [11.58, 12.45, 3.62], [11.68, 7.79, 6.81], [8.41, 10.38, 13.31], [2.28, 11.17, 10.35], [11.58, 5.83, 8.26], [0.46, 0.75, 9.93], [8.65, 7.17, 4.03], [1.31, 3.94, 5.52], [7.06, 10.28, 6.86], [0.1, 8.98, 6.96], [10.47, 1.35, 9.61], [10.75, 4.09, 2.82], [13.43, 3.22, 9.76], [8.94, 5.21, 5.57], [12.67, 6.89, 10.23], [4.61, 10.16, 3.72], [7.61, 13.57, 10.08], [13.5, 1.88, 3.81], [5.21, 9.03, 0.59], [0.01, 9.05, 9.45], [5.57, 8.71, 9.98], [5.05, 10.04, 12.06], [8.15, 0.57, 6.67]], "S": [[11.03, 4.57, 5.01], [11.77, 0.83, 7.84], [5.69, 5.63, 13.57], [7.79, 8.73, 10.28], [2.98, 4.14, 7.35], [9.89, 13.29, 10.8], [5.12, 11.02, 1.7], [10.62, 9.06, 8.4], [11.02, 0.88, 0.53], [0.38, 0.61, 1.75], [0.61, 8.21, 13.05], [13.7, 12.1, 4.35], [0.71, 6.08, 4.95], [7.25, 1.64, 12.36], [5.88, 1.31, 6.98], [7.47, 8.59, 0.64], [7.96, 3.29, 4.84], [12.45, 8.53, 3.61], [2.74, 3.75, 3.46], [2.26, 11.35, 6.9], [12.97, 3.79, 2.46], [11.19, 0.94, 4.2], [12.88, 4.07, 7.69], [3.22, 11.31, 12.41], [6.9, 13.18, 3.99], [3.63, 3.22, 11.67], [2.65, 0.96, 9.07], [6.78, 11.53, 12.22], [1.29, 0.61, 12.21], [5.09, 9.78, 8.04], [8.85, 12.08, 1.19], [8.47, 1.96, 8.81], [2.22, 8.93, 10.04], [11.4, 2.99, 10.8], [7.97, 12.22, 8.03]], "Sb": [[9.25, 6.05, 1.69], [7.86, 11.01, 3.28], [2.13, 9.33, 3.32], [13.06, 10.38, 13.65], [6.23, 8.12, 4.69], [2.56, 13.08, 2.05], [4.94, 5.51, 6.37], [2.27, 6.16, 8.79], [11.55, 12.09, 8.06], [3.11, 3.55, 0.51], [4.67, 1.24, 1.21], [5.03, 6.16, 9.6], [2.21, 7.8, 5.81], [10.72, 9.98, 11.88], [8.85, 5.56, 8.22], [5.05, 12.24, 5.38], [13.32, 11.67, 10.38], [2.82, 0.28, 4.79], [3.24, 7.34, 1.54], [12.65, 6.69, 0.28], [5.99, 2.88, 10.64], [0.39, 2.46, 0.03], [10.65, 7.09, 11.94], [11.25, 8.85, 1.53], [6.99, 4.25, 1.51], [9.92, 11.16, 5.26], [8.84, 3.36, 13.14], [7.18, 5.34, 11.6], [4.9, 5.87, 3.42], [3.81, 12.4, 8.55], [9.58, 1.7, 2.32], [0.85, 5.22, 11.13]]}}, "density": {"method": "The volume that VASP's r²SCAN+rVV10 gave after the learned potential's quench.", "known_error": "It was about 4% under the measured density in 32 chalcogenide glasses and films.", "g_per_cm3": 4.64}, "thermal_conductivity": {"method": "Calculated by the harmonic theory of Allen and Feldman, in r²SCAN+rVV10 without spin, by our plane-wave PAW DFT code. That relaxed the cell's atoms again at its volume, to 0.003 eV/Å, and found its force constants by perturbation theory, at 300 eV and Γ. They were interpolated to 4×4×4 wavevectors, with the long-ranged forces of the Born charges. A mode's diffusivity sums its couplings to the others by the heat flux, and we gave that sum's delta function a Gaussian's standard deviation of 0.49 meV, which is four spacings of the lower half of the modes. The modes have Bose–Einstein statistics, and the structure is frozen at every temperature. Anharmonicity, the long free paths of sound waves, any electrons' heat and a film's interfaces are left out.", "known_error": "It usually reads low, and it failed its check on changes. For about 35 chalcogenide glasses and films at room temperature, it gave a median of about 0.75 of the measured value, and 0.6 to 1.15 for eight in ten. Most bulk selenides read about 0.7, as did Ge₂Sb₂Te₅, the best-measured film, while one laboratory's films and two Te-rich glasses mostly read high. It followed the changes among bulk Ge–Ga–Se glasses, but among like tellurides it did worse than assuming none. Other temperatures are unchecked, and many such glasses soften or crystallise below 600 K.", "at_300_k_w_per_m_k": 0.186, "along_x_y_and_z_at_300_k_w_per_m_k": [0.185, 0.185, 0.188], "by_temperature_w_per_m_k": {"100 K": 0.161, "150 K": 0.175, "200 K": 0.181, "250 K": 0.184, "300 K": 0.186, "400 K": 0.188, "500 K": 0.189, "600 K": 0.189}}, "dielectric_response": {"method": "Perturbation theory in r²SCAN+rVV10 by our DFT code, on one shifted k-point, with the ions' part from the harmonic modes at Γ. One soft mode can dominate that part in a cell.", "known_error": "These weren't checked against measurements, and defect levels in a quenched cell's gap can inflate them. In 99 chalcogenide cells the electronic constant was a median 6% above that of a method in VASP, and the static one 9%. In this cell, the program warned that the k-points may be too few for this response.", "electronic_dielectric_constant": 16.2, "static_dielectric_constant": 53.9, "mean_born_charges_e": {"Ge": 1.77, "S": -2.4, "Sb": 0.96}}, "run_times": ["r²SCAN+rVV10 relaxation, perturbation theory with a field and Allen–Feldman sums in our DFT code (97 atoms): 627 s on 16 vCPUs (AMD EPYC)."]}